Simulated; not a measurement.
{"formula": "CsCr2SnO8", "space_group": "C2/m", "property": "relaxed structure and formation energy", "method": {"name": "r²SCAN+U (U = 1 eV on Cr)", "program": "dft", "known_error": "On oxides and halides with a U in our tests, it missed measured formation enthalpies by 0.03 eV per atom and volumes by 1% on average. Its competing phases and elements may have used any of our builds. Put on one zero, their energies agreed within 0.13 meV per atom in nine of ten, but about one magnetic run in fifty ended in another state."}, "notes": ["A learned potential took the relaxation's first steps, and DFT finished it. No distortion of lower symmetry was looked for, except any that an order of spins or orbitals brings, so the crystal may be unstable against one.", "The values with spin–orbit coupling rest on a further run, with no atom moved and the spins started along c. All the others leave it out.", "The hull is built from a list of measured and predicted phases of these elements, in the same method. Most of those were relaxed by a learned potential and then loosely by DFT, which in a few left the potential's cell as it was.", "The energies of the metals with a U, and of O₂, F₂ and Cl₂, each have a shift that is fitted to measured formation enthalpies.", "The states at the Fermi level are averaged over about 0.1 eV.", "A label such as O1 counts that element's sites, in the structure's order.", "The formation energy is relative to bcc Cs, Cr's fitted energy, grey Sn and O₂'s fitted energy.", "Our list of phases has no other structure of this formula, so none was compared.", "r²SCAN+U can choose the wrong magnetic order, or give one to a crystal that really has none."], "caution": "Some of these results are doubtful; see the notes after them.", "values": {"formation_energy_eV_per_atom": -1.844, "energy_above_hull_meV_per_atom": 79, "band_gap_eV": 0.0, "states_at_fermi_level_per_eV_per_atom": 0.24, "unenhanced_sommerfeld_coefficient_mJ_per_K2_per_mol_of_atoms": 0.57, "density_g_per_cm3": 3.83, "volume_Å3_per_atom": 17.48, "magnetic_order": "ferromagnetic", "kind_of_order_is_decided_in_this_method": false, "net_moment_μB_per_formula_unit": 1.0, "formation_energy_with_spin_orbit_eV_per_atom": -1.842, "band_gap_with_spin_orbit_eV": 0.0, "states_at_fermi_level_with_spin_orbit_per_eV_per_atom": 0.24, "dimensions_of_bonding": 3, "is_polar": false, "nearest_neighbours_Å": {"Cr–O": 1.6, "Sn–O": 2.04, "Cs–O": 3.15}, "neighbours": {"Cs": "10 O (4 at 3.15, 2 at 3.22 and 4 at 3.35 Å)", "Cr": "4 O (1 at 1.60, 1 at 1.68 and 2 at 1.69 Å) [CrO₄ tetrahedron]", "Sn": "6 O (2 at 2.04 and 4 at 2.06 Å) [SnO₆ octahedron]", "O1": "1 Cr at 1.68 Å and 1 Sn at 2.04 Å (Cr–O–Sn 144°)", "O2": "1 Cr at 1.60 Å and 3 Cs (1 at 3.22 and 2 at 3.35 Å)", "O3": "1 Cr at 1.69 Å, 1 Sn at 2.06 Å (Cr–O–Sn 135°) and 1 Cs at 3.15 Å"}, "shortest_distances_of_other_pairs_Å": {"Cr–Sn": 3.48, "Cs–Cr": 3.91}, "lowest_mixture_of_other_formulas": [{"formula": "CsCr3O8", "space_group": "C2/m", "share_of_atoms": 0.5, "formation_energy_eV_per_atom": -1.967, "structure_is_by_analogy": true}, {"formula": "SnO2", "space_group": "P4_2/mnm", "share_of_atoms": 0.25, "formation_energy_eV_per_atom": -1.968, "structure_is_from": "the Materials Project"}, {"formula": "Cs2Cr2O7", "space_group": "C2/c", "share_of_atoms": 0.229, "formation_energy_eV_per_atom": -1.953, "structure_is_by_analogy": true}, {"formula": "O2", "share_of_atoms": 0.021}], "energy_above_that_mixture_meV_per_atom": 79}, "structure": {"cell": {"a": 8.75, "b": 5.62, "c": 8.603, "beta": 97.34}, "sites": [["Cs", "2a", 0, 0, 0], ["Cr", "4i", 0.3835, 0, 0.6915], ["Sn", "2c", 0, 0, 0.5], ["O", "4i", 0.2347, 0, 0.5475], ["O", "4i", 0.324, 0, 0.8596], ["O", "8j", 0.0102, 0.2523, 0.3283]], "relaxed_in": "r²SCAN+U (U = 1 eV on Cr)", "before_relaxation": {"source": "a calculated one from the Alexandria database", "space_group": "C2/m", "cell": {"a": 9.016, "b": 5.689, "c": 8.74, "beta": 96.14}, "sites": [["Cs", "2a", 0, 0, 0], ["Cr", "4i", 0.3773, 0, 0.6921], ["Sn", "2c", 0, 0, 0.5], ["O", "4i", 0.23, 0, 0.5525], ["O", "4i", 0.3199, 0, 0.8625], ["O", "8j", 0.0176, 0.2515, 0.3293]]}}, "notes_on_the_results": {"notes": ["Through its 4 O, Cr shares corners with 3 Sn. Through its 6 O, Sn shares corners with 6 Cr. That count leaves out Cs.", "The CsCr₃O₈ in the mixture lies 6 meV per atom below a measured form, which is in space group Pnma (COD 1542252).", "The magnetic order is undecided, since the lowest states are too close to rank with confidence.", "Occupations of the d shells' natural orbitals, out of 1 for each spin, with U = 1 eV on Cr: Cr, majority 0.71, 0.45, 0.43 × 2, 0.40 and minority 0.41, 0.40, 0.39, 0.37, 0.31.", "The electrons with a U may settle in several states, and this is the lowest that a search found in this cell.", "Its Fermi level lies about 0.5 eV above a gap of about 2.0 eV, with 1 electron between them for every 12 atoms.", "The crystal comes out as a metal with its U, which suits insulators: a U favours moments, and an order of charges or orbitals that would open a gap can be missed."]}, "run_times": {"relaxation_and_ground_state": ["The learned potential PET-OMat, first guess at the structure, which DFT may not use (12 atoms): 6 s on 4 vCPUs (AMD EPYC).", "r²SCAN+U single point, 5 runs (12 atoms): from 12 s (30 k-points, spin-polarised, light settings) to 14 s (128 k-points, light settings) on 4 vCPUs (Intel Xeon), summing to 67 s.", "r²SCAN+U single point, 23 runs (spin-polarised): from 5 s (12 atoms, 108 k-points, light settings) to 71 s (48 atoms, 128 k-points) on 16 vCPUs, summing to 8.3 min.", "r²SCAN+U search for the lowest filling of the orbitals, 2 runs (12 atoms, 16 k-points, spin-polarised, light settings): 14 to 79 s each on 4 vCPUs (Intel Xeon).", "r²SCAN+U relaxation, 2 runs (spin-polarised): 23 s (12 atoms, 196 k-points, 7 steps) and 60 s (48 atoms, 24 k-points, 5 steps) on 16 vCPUs (Intel Xeon).", "r²SCAN+U single point with band energies, 2 runs (12 atoms, 512 k-points, spin-polarised): 20 s (bands at 39 k-points) and 25 s (bands at 282 k-points) on 16 vCPUs (AMD EPYC).", "r²SCAN+U single point with density of states (12 atoms, 108 k-points, 864-point k-mesh for the density of states, spin-polarised): 29 s on 16 vCPUs (Intel Xeon).", "r²SCAN+U+SOC single point with density of states (12 atoms, 108 k-points, 864-point k-mesh for the density of states): 70 s on 16 vCPUs (Intel Xeon).", "Together these used 3.4 vCPU-hours."]}}